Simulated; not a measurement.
{"formula": "KCmS4", "space_group": "P4/nbm", "property": "refractive index and optical absorption", "method": {"name": "r²SCAN by independent particles, moved to HSE06's gap, without excitons, local fields, phonons or spin–orbit coupling", "program": "dft", "known_error": "We have no test on magnets, and in our tests on 54 other crystals with direct gaps over 1.2 eV, it missed the refractive index measured below the gap by 3% on average."}, "notes": ["Spin–orbit coupling, which is left out, narrows the band gap by an estimated 0.05 eV, and may move the onsets by as much.", "The onsets share the error of HSE06's gap. We have no test on such magnets, and in our tests on four magnetic dioxides of actinides HSE06 missed the measured gap by 0.3 eV on average.", "Coordinates of k are in the reciprocal axes of the conventional cell.", "The remaining notes are on the crystal's structure and ground state.", "Nearly all the compounds of Cm from which the hull is built are copies of like elements' compounds, so a missing competing phase is likelier than usual.", "The gap in r²SCAN is typically 20 to 30% too narrow, by our tests.", "r²SCAN can choose the wrong magnetic order, or give one to a crystal that really has none."], "structure": {"origin_choice": 2, "cell": {"a": 6.005, "c": 7.973}, "sites": [["K", "2a", 0.25, 0.25, 0], ["Cm", "2b", 0.25, 0.25, 0.5], ["S", "8m", 0.1261, 0.8739, 0.2907]], "relaxed_in": "r²SCAN", "starting_structure": "a guess, made by putting other elements into another crystal's structure, with its cell estimated from like compounds, by learned potentials and a fit to DFT's volumes"}, "values": {"refractive_index_at_long_wavelengths": 2.36, "electronic_permittivity": 5.59, "refractive_index_at_589_nm": 2.51, "refractive_index_at_589_nm_by_polarisation": {"across c": 2.64, "along c": 2.22}, "birefringence_at_long_wavelengths": 0.347, "birefringence_at_589_nm": 0.424, "abbe_number": null, "onset_of_direct_absorption_at_1_per_μm_eV": 2.89, "onset_above_band_gap_eV": 0.79, "onset_of_direct_absorption_at_10_per_μm_eV": 3.32, "direct_absorption_at_589_nm_per_μm": 0, "efficiency_of_an_ideal_solar_cell_0.5_μm_thick_by_direct_absorption_percent": 4.4}, "ground_state": {"method": "r²SCAN", "program": "dft", "energy_above_hull_meV_per_atom": 7, "magnetic_order": "antiferromagnetic"}, "notes_on_the_results": {"notes": ["Every transition is moved up by 0.66 eV, which makes the least direct gap 2.74 eV, as in HSE06. The band gap in HSE06 is 2.10 eV, and without phonons nothing is absorbed between the two.", "The transition across r²SCAN's least direct gap, at a point near k = (0.27, 0.27, 0.01), is weak: its Kane energy 2|p|²/m is 0.02 eV, as a mean over polarisations (0.03 across c and 0.00 along c). The first transition at that point whose mean Kane energy is 1 eV or more lies 2.00 eV higher.", "Some polarisation reaches 1 per μm at 2.84 eV, and at 3.11 eV all of them do, a spread of 0.27 eV. By axis, it is first reached at 2.84 eV across c and 3.11 eV along c.", "Up to 10 eV, the mean ε₂, smoothed by 0.1 eV, has peaks of 3.5 at 3.8 eV, 6.5 at 5.2 eV, 8.0 at 6.1 eV and 7.7 at 8.0 eV.", "The mean index rises by 0.1356 from 656 to 486 nm, for an Abbe number of 11.1, which doesn't count, since the crystal absorbs at or near those wavelengths.", "Sunlight (AM1.5G) offers 12.4 mA/cm² above the band gap of 2.10 eV, of which a film 500 nm thick on a mirror, with no reflection at its front, absorbs 2.7 by direct transitions. With only the radiative loss of a perfect absorber with that gap, a film's efficiency would be 4.4%. With so indirect a gap a real film also absorbs with a phonon's help, as silicon does, and could be far more efficient.", "In a magnet one shift for all transitions is crude, and those within an ion's own shell, which colour many such crystals, are missing. Local fields, which are strong in a molecule or a molecular ion, would lower the index most along its bonds, and can halve the birefringence. If p, d or f levels of Cm form a band edge, spin–orbit coupling mixes them, which can brighten a weak or forbidden transition, though not one that parity forbids, and can shrink the spread between polarisations. r²SCAN misplaces the f levels of Cm, so the transitions from or to them are unreliable."]}, "run_times": {"this_property": ["HSE06 single point with band energies (12 atoms, 32 k-points, bands at 2 k-points, spin-polarised): 2.2 min on 16 vCPUs (Intel Xeon).", "r²SCAN single point with independent-particle optics, 2 runs (12 atoms, 150 k-points, spin-polarised): 3.1 min (1 k-point for the optics, 45 empty bands) and 20 min (78 empty bands, k·p interpolation between the k-points) on 4 vCPUs (Intel Xeon).", "Together these used 2.1 vCPU-hours."]}}